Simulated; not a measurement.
{"title": "SiH₄(g) → SiH₃* + H*, at an adatom and the nearest rest atom (bare In and bare In) on InN(0001)-2×2 with In adatoms", "sort": "dissociative adsorption", "process": "epitaxy on InN from the vapour, or its doping, pretreatment or contamination", "equation": "SiH₄(g) → SiH₃* + H*", "surface": "InN(0001)-2×2 with In adatoms: the face that ends in In, with one adatom over a second-layer atom (the T4 site) and one rest atom in each 2×2 unit. It is clean. The site is an adatom and the nearest rest atom (In and In), which are bare. In the equation, * marks a group on the surface.", "molecules": ["silane"], "series": [{"series": "dissociative adsorption, as the crystal changes (reaction: SiH₄(g) → SiH₃* + H*; face: (0001)-2×2 with metal adatoms; cover of the other sites: none; site: an adatom and the nearest rest atom)", "what_changes": "the crystal", "here": "InN, at an adatom and the nearest rest atom (bare In and bare In)"}, {"series": "dissociative adsorption, as the reaction changes (crystal: InN; face: (0001)-2×2 with metal adatoms; cover of the other sites: none; at an adatom and the nearest rest atom (bare In and bare In))", "what_changes": "the reaction", "here": "SiH₄(g) → SiH₃* + H*"}, {"series": "dissociative adsorption, as the face changes (reaction: SiH₄(g) → SiH₃* + H*; crystal: InN; cover of the other sites: none)", "what_changes": "the face", "here": "(0001)-2×2 with metal adatoms, at an adatom and the nearest rest atom (bare In and bare In)"}], "method": {"slab": "The slab has 8 atomic layers, and was built at the bulk's r²SCAN+rVV10 lattice constants. Its lowest two layers are held, as is the underside's ending of H on three dangling bonds in four and BF₃ on the fourth. The top's reconstruction and cover were chosen, and weren't tested against others. For this record DFT relaxed all but the 45 held atoms of the slab's 120 (In₅₁B₃N₄₈H₉F₉), in a periodic cell of 12.25 by 12.25 Å at 120° (1.30 nm²) that is 30 Å high.", "dft": "Plane-wave PAW DFT in our DFT code, with a cutoff of 570 eV (around which the plane waves fade out), a 2×2 mesh of k-points shifted from Γ by 0.5 and 0.5 of a step, Gaussian smearing of 0.02 eV and a dipole correction. Each gas is one molecule in a box, at the same cutoff. Structures were converged on r²SCAN+rVV10's own forces, to 0.03 eV/Å unless a doubt says otherwise, by our optimiser, in which a learned potential only chooses the next point. Each energy is then a single point with a search for lower electronic states, magnetic ones included. The values in HSE06-D3(BJ), rev-vdW-DF2 and RPBE are such single points on r²SCAN+rVV10's structures, and not those methods' own minima or saddles. RPBE has no dispersion term, so can put a state that dispersion binds, as it does a large adsorbed molecule, far too high.", "search": "Paths were searched with the potential PET-MAD (PET-MAD-S 1.6, learned from r²SCAN without spin), with D3(BJ) added. From 2 choices of reacting atoms it relaxed 112 poses with the bonds half made, tried to climb from 16 of them to saddles, and drove the bonds from 10 other starts, and found 11 paths, repeats included. The choices were of these sorts: SiH₃ goes to the In adatom and H to the In rest atom; SiH₃ goes to the In rest atom and H to the In adatom. 3 of the lowest paths were then tried in DFT. The record gives one that runs downhill from the gas if there is one, and otherwise the lowest, preferring those without side reactions. Each saddle has a negative curvature in DFT, and was followed down on both sides. A lower path, or another reaction altogether, may exist. Any barrier between the gas and the path's start wasn't searched for in DFT.", "zero_point_terms": "They are harmonic, from the vibrations of 13 atoms at and around the reacting bonds, with all the others held. Each is for r²SCAN+rVV10's own states, and needn't suit a method whose value is between others.", "warnings": "The optimiser's points go through the program's interface for dynamics, which can warn of a trajectory's energy whenever the search jumps to an unrelated structure. A real change of electronic state at a given structure shows against its single point, and is then listed as a doubt."}, "known_errors": ["This sort of step missed our check against measurements. Against 3 measured activation energies of hydrides' and HCl's sticking on Si(001) and Ge(001), with zero-point terms added and the lowest of our mechanisms for each, r²SCAN+rVV10 was off by 0.33 eV on average (98% of their mean size), and too low in each. On the same structures the error was 0.26 eV (77%) in HSE06-D3(BJ), 0.21 eV (62%) in rev-vdW-DF2, 0.19 eV (57%) in RPBE. An apparent activation energy of sticking is only a rough measure of the saddle's energy from the gas.", "In 94 random steps of this kind, a second search with two to four times the tries found a path more than 0.1 eV lower, or one with no barrier, in 6, where barriers averaged 1.0 eV. Six slower ones hadn't ended, and neither search can find a mechanism that wasn't among its routes.", "On our structures, mostly of non-metals, VASP's single points repeated 133 of r²SCAN+rVV10's barriers to 0.008 eV on average (1% of their mean size), and 159 reaction energies to 0.012 eV (1%). A finer k-mesh moved such values by under 0.01 eV on average (under 1%), and by 0.17 eV at most.", "Energies are electronic ones, extrapolated to no smearing, with no zero-point, thermal or entropy terms and no spin–orbit coupling. They hold for this slab and coverage, and the slab's size wasn't varied for this case."], "doubts": ["Some of these results are doubtful; see the notes after them."], "reacting_bonds": {"site_and_mechanism": "SiH₃ goes to the In adatom and H to the In rest atom", "bonds_to_form": ["Si121–In119", "H122–In3"], "bonds_to_break": ["Si121–H122"]}, "outcome": "One saddle was found on the path.", "values": [{"quantity": "barrier", "definition": "The energy of the saddle less that of the adsorbed complex. The path itself starts 0.16 eV above the latter, and no barrier between those two was calculated.", "eV": {"r²SCAN+rVV10": 0.21, "HSE06-D3(BJ)": 0.13, "rev-vdW-DF2": 0.27, "RPBE": 0.3}, "agreement": "The slab's 3 methods with dispersion span 0.14 eV, or 67% of r²SCAN+rVV10's value.", "zero_point_term_to_add_eV": {"r²SCAN+rVV10": -0.07}}, {"quantity": "saddle's energy from the gas", "definition": "The energy of the saddle less that of the reactants apart. It's negative where the saddle lies below the gas's level.", "eV": {"r²SCAN+rVV10": -0.22, "HSE06-D3(BJ)": -0.42, "rev-vdW-DF2": -0.05, "RPBE": 0.43}, "agreement": "The slab's 3 methods with dispersion agree on the sign, and span 0.37 eV, or 168% of r²SCAN+rVV10's value. RPBE, without dispersion, has the opposite sign to r²SCAN+rVV10.", "zero_point_term_to_add_eV": {"r²SCAN+rVV10": -0.05}}, {"quantity": "reverse barrier", "definition": "The energy of the saddle less that of the path's end.", "eV": {"r²SCAN+rVV10": 0.51, "HSE06-D3(BJ)": 0.51, "rev-vdW-DF2": 0.5, "RPBE": 0.48}, "agreement": "The slab's 3 methods with dispersion span 0.01 eV, or 2% of r²SCAN+rVV10's value.", "zero_point_term_to_add_eV": {"r²SCAN+rVV10": -0.01}}, {"quantity": "largest rise", "definition": "Each method's own largest rise from one state to a later one, between the reactants and the products, among the states that it calculated. In r²SCAN+rVV10 it's from the adsorbed complex to the saddle.", "eV": {"r²SCAN+rVV10": 0.21, "HSE06-D3(BJ)": 0.13, "rev-vdW-DF2": 0.27, "RPBE": 0.43}, "agreement": "The slab's 3 methods with dispersion span 0.14 eV, or 67% of r²SCAN+rVV10's value.", "zero_point_term_to_add_eV": {"r²SCAN+rVV10": -0.07}}, {"quantity": "adsorption energy", "definition": "The energy of the adsorbed complex less that of the reactants apart. It's negative where the gas binds, before it reacts. Only places near the reacting sites were searched.", "eV": {"r²SCAN+rVV10": -0.42, "HSE06-D3(BJ)": -0.55, "rev-vdW-DF2": -0.32, "RPBE": 0.13}, "agreement": "The slab's 3 methods with dispersion agree on the sign, and span 0.23 eV, or 55% of r²SCAN+rVV10's value. RPBE, without dispersion, has the opposite sign to r²SCAN+rVV10.", "zero_point_term_to_add_eV": {"r²SCAN+rVV10": 0.02}}, {"quantity": "reaction energy", "definition": "The energy of the path's end less that of the reactants apart. It's negative where the step releases energy. The product is the minimum in which this path ends, and may not be the lowest.", "eV": {"r²SCAN+rVV10": -0.72, "HSE06-D3(BJ)": -0.93, "rev-vdW-DF2": -0.55, "RPBE": -0.05}, "agreement": "The slab's 3 methods with dispersion agree on the sign, and span 0.38 eV, or 53% of r²SCAN+rVV10's value. RPBE, without dispersion, has the same sign as r²SCAN+rVV10.", "zero_point_term_to_add_eV": {"r²SCAN+rVV10": -0.04}}, {"quantity": "reaction energy to the lowest product found", "definition": "The same equation's energy, to the lowest product of a separate search over sites and conformers, which a learned potential proposed and DFT relaxed. No path to that product was calculated. This case's series take this value. Its route or site, before it relaxed: SiH₃ goes to the In rest atom and H to the In adatom. In it In3 is bonded to N15, N17, N13 and Si121; In119 is bonded to H122, In4, In1 and In6; Si121 is bonded to H123, H125, H124 and In3; H122 is bonded to In6 and In119.", "eV": {"r²SCAN+rVV10": -1.13, "HSE06-D3(BJ)": -1.34, "rev-vdW-DF2": -0.91, "RPBE": -0.43}, "agreement": "The slab's 3 methods with dispersion agree on the sign, and span 0.43 eV, or 38% of r²SCAN+rVV10's value. RPBE, without dispersion, has the same sign as r²SCAN+rVV10."}], "rate_constants": {"about": "log₁₀ of rates in s⁻¹ over one saddle at one site, by harmonic transition-state theory. Each takes its method's energies, and r²SCAN+rVV10's quantum vibrations of the atoms that the zero-point terms cover, with those under 50 cm⁻¹ raised to that. The spread is that of the methods with dispersion. It isn't the whole error, since tunnelling, other paths, anharmonic motion and the other atoms' entropy are left out. None is given where a barrier is too low for the theory, or from a molecule that the method binds by under 3kT. They haven't been checked against measurements, and aren't rates of growth or etching.", "tables": [{"of": "From the gas over the saddle. It's for a free site and an ideal gas at 1 Torr, and holds while adsorbed molecules mostly desorb again. None is given where they would mostly fill the site.", "rates": [{"celsius": 400, "log10_per_second": {"r²SCAN+rVV10": 3.8, "HSE06-D3(BJ)": null, "rev-vdW-DF2": 2.5, "RPBE": -1.0}}, {"celsius": 550, "log10_per_second": {"r²SCAN+rVV10": 3.6, "HSE06-D3(BJ)": 4.8, "rev-vdW-DF2": 2.5, "RPBE": -0.4}, "spread_in_decades": 2.3}, {"celsius": 700, "log10_per_second": {"r²SCAN+rVV10": 3.4, "HSE06-D3(BJ)": 4.5, "rev-vdW-DF2": 2.5, "RPBE": 0.1}, "spread_in_decades": 2.0}]}, {"of": "From the adsorbed complex over the saddle. The molecule can desorb instead, so this doesn't rank gases by how readily they react.", "rates": [{"celsius": 400, "log10_per_second": {"r²SCAN+rVV10": 9.7, "HSE06-D3(BJ)": 10.3, "rev-vdW-DF2": 9.2, "RPBE": null}, "spread_in_decades": 1.1}, {"celsius": 550, "log10_per_second": {"r²SCAN+rVV10": 9.9, "HSE06-D3(BJ)": 10.4, "rev-vdW-DF2": 9.5, "RPBE": null}, "spread_in_decades": 0.9}, {"celsius": 700, "log10_per_second": {"r²SCAN+rVV10": 10.0, "HSE06-D3(BJ)": 10.4, "rev-vdW-DF2": 9.7, "RPBE": null}, "spread_in_decades": 0.7}]}, {"of": "Backwards from the path's end over the saddle.", "rates": [{"celsius": 400, "log10_per_second": {"r²SCAN+rVV10": 8.2, "HSE06-D3(BJ)": 8.2, "rev-vdW-DF2": 8.3, "RPBE": 8.4}, "spread_in_decades": 0.1}, {"celsius": 550, "log10_per_second": {"r²SCAN+rVV10": 8.9, "HSE06-D3(BJ)": 8.8, "rev-vdW-DF2": 8.9, "RPBE": 9.0}, "spread_in_decades": 0.1}, {"celsius": 700, "log10_per_second": {"r²SCAN+rVV10": 9.3, "HSE06-D3(BJ)": 9.3, "rev-vdW-DF2": 9.4, "RPBE": 9.5}, "spread_in_decades": 0.1}]}]}, "notes": ["In rev-vdW-DF2 the atoms' moments differ much from r²SCAN+rVV10's in the surface before the step.", "In RPBE the atoms' moments differ much from r²SCAN+rVV10's in the surface before the step."], "states": {"about": "All of these are r²SCAN+rVV10's, unless a key names another method. An atom's number is its place in the cell, and a bonded neighbour is any atom within about 1.3 times the sum of the covalent radii, which at a saddle can be a mere contact. Energies count from the surface before the step, with any arriving gas far away. An imaginary wavenumber is from DFT's curvature along a direction that the optimiser's model gave, so its size is a lower limit. Stiff vibrations are the harmonic ones above 1300 cm⁻¹, of the atoms around the reacting bonds alone. Atoms' moments are Hirshfeld's. A slab's gap and edges are those of the whole thin slab at its k-points, surface states and underside included, so they aren't the material's own. Those points omit Γ, so they can overstate even the slab's gap, and serve only to compare states. Where a molecule has no bound empty level, its LUMO is a state of its box. The dipole is the whole cell's, and is positive where its positive end is on top.", "in_order": [{"state": "the surface before the step", "is": "a minimum", "bonded_neighbours_Å": {"In3": "N17 2.11, N15 2.11, N13 2.11", "In119": "In1 2.82, In4 2.84, In6 2.84"}, "bader_charges_e": {"In3": 1.45, "In119": 0.04}, "gap_eV": {"r²SCAN+rVV10": 0.1, "HSE06-D3(BJ)": 0.28}, "band_edges_from_the_vacuum_eV": {"r²SCAN+rVV10": {"highest_filled": -4.46, "lowest_empty": -4.36}, "HSE06-D3(BJ)": {"highest_filled": -4.49, "lowest_empty": -4.21}}, "dipole_e_Å": 1.6}, {"state": "the arriving gas", "is": "a molecule of SiH₄", "lengths_Å": {"Si121–H122": 1.48}, "stiff_vibrations_per_cm": [2237, 2242, 2242, 2243], "bonded_neighbours_Å": {"Si121": "H124 1.48, H123 1.48, H122 1.48, H125 1.48", "H122": "Si121 1.48"}, "bader_charges_e": {"Si121": 2.77, "H122": -0.69}, "homo_lumo_gap_eV": {"r²SCAN+rVV10": 8.8, "HSE06-D3(BJ)": 9.0}}, {"state": "the adsorbed complex", "is": "a minimum off the path, the lowest that was found with the gas whole, which may lie at another site", "energy_eV": -0.42, "lengths_Å": {"Si121–H122": 1.48, "H123–In3": 2.17, "Si121–In3": 3.66}, "stiff_vibrations_per_cm": [2139, 2237, 2251, 2257], "bonded_neighbours_Å": {"In3": "N17 2.12, N13 2.12, N15 2.12, H123 2.17", "Si121": "H124 1.48, H125 1.48, H122 1.48, H123 1.50", "H122": "Si121 1.48", "H123": "Si121 1.50, In3 2.17"}, "bader_charges_e": {"In3": 1.49, "Si121": 2.75, "H122": -0.69, "H123": -0.71, "sum over the atoms from the gas": -0.03}, "moments_muB": {"cell": 0.0}, "gap_eV": {"r²SCAN+rVV10": 0.1, "HSE06-D3(BJ)": 0.28}, "dipole_e_Å": 1.75, "other_bonds_since_the_reactants": "In3–H123 formed"}, {"state": "the path's start", "is": "a minimum", "energy_eV": -0.26, "lengths_Å": {"Si121–In119": 2.83, "H122–In3": 1.9, "Si121–H122": 1.71}, "other_bonds_since_the_reactants": "In1–Si121 and In119–H123 formed, and In1–In119 and Si121–H123 parted"}, {"state": "the saddle", "is": "a saddle", "energy_eV": -0.22, "lengths_Å": {"Si121–In119": 2.85, "H122–In3": 1.8, "Si121–H122": 2.09}, "angles_deg": {"H122–Si121–In119": 125, "Si121–H122–In3": 129}, "imaginary_wavenumber_per_cm": 147, "stiff_vibrations_per_cm": [1449, 1571, 2151, 2193], "bonded_neighbours_Å": {"In3": "H122 1.80, N15 2.16, N17 2.18, N13 2.19", "In119": "H123 2.07, In4 2.80, In6 2.88, Si121 2.85", "Si121": "H124 1.48, H125 1.49, H123 1.63, In1 2.78, In119 2.85", "H122": "In3 1.80"}, "bader_charges_e": {"In3": 1.43, "In119": 0.28, "Si121": 1.72, "H122": -0.42, "sum over the atoms from the gas": -0.69}, "gap_eV": {"r²SCAN+rVV10": 0.14, "HSE06-D3(BJ)": 0.31}, "dipole_e_Å": 1.64, "other_bonds_since_the_reactants": "In1–Si121 and In119–H123 formed, and In1–In119 parted"}, {"state": "the path's end", "is": "a minimum", "energy_eV": -0.72, "lengths_Å": {"Si121–In119": 3.07, "H122–In3": 1.74, "Si121–H122": 3.78}, "stiff_vibrations_per_cm": [1718, 1929, 2181, 2201], "bonded_neighbours_Å": {"In3": "H122 1.74, N15 2.18, N17 2.20, N13 2.21", "In119": "In6 2.82, In4 2.82, In1 3.51, Si121 3.07", "Si121": "H124 1.49, H125 1.49, H123 1.53, In1 2.66, In119 3.07", "H122": "In3 1.74"}, "bader_charges_e": {"In3": 1.4, "In119": 0.26, "Si121": 1.77, "H122": -0.38, "sum over the atoms from the gas": -0.66}, "gap_eV": {"r²SCAN+rVV10": 0.11, "HSE06-D3(BJ)": 0.29}, "dipole_e_Å": 1.68, "other_bonds_since_the_reactants": "In1–Si121 formed, and In1–In119 parted"}]}, "structures": {"about": "Positions in Å of the reacting groups and the atoms that hold them, with the vacuum along +z. The slab is periodic in its plane, so two bonded atoms may be printed a cell apart. The minima and saddles are r²SCAN+rVV10's.", "the path's start": "In1 4.05 0.13 17.37; In3 1.01 1.73 17.20; In4 7.13 1.71 17.33; In6 4.09 3.54 17.39; N13 2.06 -0.03 16.52; N15 -1.05 1.77 16.60; N17 2.05 3.53 16.63; In119 5.52 2.34 19.56; Si121 2.97 1.13 19.83; H122 1.50 1.31 18.99; H123 4.53 1.22 20.72; H124 2.55 2.31 20.63; H125 2.55 -0.11 20.54", "the saddle": "In1 4.03 0.12 17.37; In3 1.00 1.72 17.32; In4 7.17 1.71 17.33; In6 4.06 3.55 17.34; N13 2.05 -0.02 16.51; N15 -1.04 1.77 16.60; N17 2.03 3.52 16.64; In119 5.59 2.45 19.52; Si121 3.21 0.91 19.91; H122 1.36 1.30 19.03; H123 4.65 1.00 20.66; H124 2.66 2.09 20.61; H125 2.71 -0.33 20.56", "the path's end": "In1 4.08 0.03 17.34; In3 1.00 1.76 17.44; In4 7.17 1.73 17.38; In6 4.00 3.56 17.28; N13 2.06 0.02 16.59; N15 -1.02 1.76 16.61; N17 1.99 3.53 16.59; In119 5.42 2.48 19.46; Si121 4.25 -0.31 19.97; H122 1.17 1.72 19.17; H123 4.54 0.91 20.85; H124 2.98 -0.82 20.54; H125 5.36 -1.25 20.32"}, "notes_on_the_results": {"doubts": ["By the path's start, In1–Si121 and In119–H123 formed, and Si121–H123 parted too. The equation doesn't show that, and the energies include it.", "In the lowest product the total moment doesn't fit the number of electrons, since levels are partly filled. That is no true spin state of one reacting site."]}, "run_times": ["relaxations with the learned potential PET-MAD and D3(BJ) (120 atoms): 31 s on 8 vCPUs (AMD EPYC).", "search for the step's paths with the learned potential PET-MAD and D3(BJ) (125 atoms): 2,983 s on 16 vCPUs (AMD EPYC).", "r²SCAN+rVV10 relaxation in our DFT code, with the learned potential PET-MAD choosing the steps, 8 runs (120 to 125 atoms): 112 to 1,904 s each on 16 vCPUs (AMD EPYC, Intel Xeon).", "r²SCAN+rVV10 single point in our DFT code, with a search for lower electronic states, 11 runs (120 to 125 atoms): 313 to 2,029 s each on 16 vCPUs (AMD EPYC, Intel Xeon, Intel Xeon Platinum 8488C).", "r²SCAN+rVV10 relaxation of a molecule in our DFT code, with the learned potential PET-MAD choosing the steps (5 atoms): 28 s on 8 vCPUs (AMD EPYC).", "r²SCAN+rVV10 single point of a molecule in our DFT code, with a search for lower electronic states (5 atoms): 20 s on 8 vCPUs (AMD EPYC).", "r²SCAN+rVV10 search for saddles and their ends in our DFT code, with the learned potential PET-MAD choosing the steps (125 atoms): 2,960 s on 16 vCPUs (Intel Xeon).", "search for the lowest product with the learned potential PET-MAD and D3(BJ) (125 atoms): 264 s on 16 vCPUs (Intel Xeon).", "rev-vdW-DF2 single point in our DFT code, with a search for lower electronic states, 2 runs (120 to 125 atoms): 359 to 988 s each on 16 vCPUs (AMD EPYC, AMD EPYC 9755).", "RPBE single point in our DFT code, with a search for lower electronic states, 2 runs (120 to 125 atoms): 646 to 846 s each on 16 vCPUs (Intel Xeon, Intel Xeon 6975P-C).", "HSE06-D3(BJ) single point in our DFT code, with a search for lower electronic states, 2 runs (120 to 125 atoms): 36 to 42 s each on one H100.", "rev-vdW-DF2 single point of a molecule in our DFT code, with a search for lower electronic states (5 atoms): 18 s on 8 vCPUs (AMD EPYC).", "RPBE single point of a molecule in our DFT code, with a search for lower electronic states (5 atoms): 10 s on 8 vCPUs (AMD EPYC).", "HSE06-D3(BJ) single point of a molecule in our DFT code, with a search for lower electronic states (5 atoms): 21 s on 8 vCPUs (AMD EPYC).", "rev-vdW-DF2 single points on 3 structures in our DFT code, with a search for lower electronic states (125 atoms): 2,250 s on 16 vCPUs (AMD EPYC 9755).", "RPBE single points on 3 structures in our DFT code, with a search for lower electronic states (125 atoms): 1,454 s on 16 vCPUs (AMD EPYC).", "HSE06-D3(BJ) single points on 3 structures in our DFT code, with a search for lower electronic states (125 atoms): 127 s on one H100.", "r²SCAN+rVV10 force constants by finite differences in our DFT code, 4 runs (120 to 125 atoms): 1,024 to 4,267 s each on 16 vCPUs (AMD EPYC, Intel Xeon).", "r²SCAN+rVV10 force constants by finite differences in our DFT code (5 atoms): 80 s on 8 vCPUs (AMD EPYC)."]}